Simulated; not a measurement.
{"formula": "Sr2MoO4", "space_group": "I4/mmm", "property": "relaxed structure and formation energy", "method": {"name": "r²SCAN", "program": "dft", "known_error": "On oxides and halides in our tests, it missed measured formation enthalpies by 0.07 eV per atom and volumes by 1% on average."}, "notes": ["A learned potential took the relaxation's first steps, and DFT finished it. No distortion of lower symmetry was looked for, except any that an order of spins or orbitals brings, so the crystal may be unstable against one.", "The hull is built from a list of measured and predicted phases of these elements, in the same method. Most of those were relaxed by a learned potential and then loosely by DFT, which in a few left the potential's cell as it was.", "In our tests the cohesive energies of 22 transition metals missed by 0.4 eV per atom on average, and a compound carries its elements' errors in proportion.", "The states at the Fermi level are averaged over about 0.1 eV.", "A label such as O1 counts that element's sites, in the structure's order.", "The formation energy is relative to fcc Sr (ferromagnetic in r²SCAN, unlike the real metal; the moments lower it by about 8 meV per atom), bcc Mo and O₂ molecules.", "Our list of phases has no other structure of this formula, so none was compared.", "Without a U, r²SCAN can turn an insulating oxide or halide with moments into a metal.", "r²SCAN can give a metal moments that are too large, or that the real one lacks, and can choose the wrong order."], "values": {"formation_energy_eV_per_atom": -2.746, "energy_above_hull_meV_per_atom": 0, "cohesive_energy_eV_per_atom": 5.69, "band_gap_eV": 0.0, "states_at_fermi_level_per_eV_per_atom": 0.14, "unenhanced_sommerfeld_coefficient_mJ_per_K2_per_mol_of_atoms": 0.32, "density_g_per_cm3": 5.61, "volume_Å3_per_atom": 14.17, "magnetic_order": "antiferromagnetic", "kind_of_order_is_decided_in_this_method": true, "net_moment_μB_per_formula_unit": 0.0, "dimensions_of_bonding": 3, "is_polar": false, "nearest_neighbours_Å": {"Mo–O": 1.97, "Sr–O": 2.42}, "neighbours": {"Sr": "9 O (1 at 2.42, 4 at 2.73 and 4 at 2.79 Å)", "Mo": "6 O (4 at 1.97 and 2 at 2.09 Å) [MoO₆ octahedron]", "O1": "2 Mo at 1.97 Å (180° apart) and 4 Sr at 2.73 Å", "O2": "1 Mo at 2.09 Å and 5 Sr (1 at 2.42 and 4 at 2.79 Å)"}, "shortest_distances_of_other_pairs_Å": {"Sr–Mo": 3.37, "Sr–Sr": 3.79, "Mo–Mo": 3.93}, "lowest_mixture_of_other_formulas": [{"formula": "Sr4Mo3O10", "space_group": "Cmce", "share_of_atoms": 0.809, "formation_energy_eV_per_atom": -2.683, "structure_is_by_analogy": true}, {"formula": "SrO", "space_group": "Fm-3m", "share_of_atoms": 0.191, "formation_energy_eV_per_atom": -2.976, "structure_is_from": "the Materials Project"}], "energy_above_that_mixture_meV_per_atom": -7}, "measured": ["Measurements find no magnetic order, down to 2 K, by SQUID magnetometry, on a polycrystal (Ikeda et al., arXiv:cond-mat/0009470, 2000).", "The measured Sommerfeld coefficient is 12 mJ/K² per mole of formula units, below 10 K, by heat-pulse calorimetry, on a polycrystal (Ikeda et al., arXiv:cond-mat/0009470, 2000).", "Measured: Sommerfeld coefficient 1.71 mJ/(K² mol of atoms) (below 10 K, by heat-pulse calorimetry, on a polycrystal)."], "structure": {"cell": {"a": 3.934, "c": 12.818}, "sites": [["Sr", "4e", 0, 0, 0.352], ["Mo", "2a", 0, 0, 0], ["O", "4c", 0, 0.5, 0], ["O", "4e", 0, 0, 0.1629]], "relaxed_in": "r²SCAN", "before_relaxation": {"source": "a calculated one from the Materials Project", "space_group": "I4/mmm", "cell": {"a": 3.894, "c": 12.967}, "sites": [["Sr", "4e", 0, 0, 0.3511], ["Mo", "2a", 0, 0, 0], ["O", "4c", 0, 0.5, 0], ["O", "4e", 0, 0, 0.1632]]}}, "notes_on_the_results": {"notes": ["The relaxed crystal is itself among the listed phases, one from the Materials Project, and the Materials Project or the COD lists a sample in its space group.", "In its magnetic order, a distortion strains the crystal by up to 1.1%, which is averaged out in the structure that is given. Before that averaging, Mo has 6 O (2 at 1.95, 2 at 1.99 and 2 at 2.09 Å).", "Its electrons could fill whole bands, but these overlap the next by at least 1.62 eV."]}, "run_times": {"relaxation_and_ground_state": ["r²SCAN single point, 6 runs: from 2 s (7 atoms, 288 k-points, light settings) to 21 s (7 atoms, 972 k-points, spin-polarised) on 4 vCPUs (AMD EPYC), summing to 63 s.", "r²SCAN single point, 3 runs (14 atoms, spin-polarised): from 8 s to 23 s (both of those: 144 k-points, light settings) on 16 vCPUs, summing to 52 s.", "r²SCAN relaxation, 2 runs (spin-polarised): 26 s (7 atoms, 400 k-points, 6 steps) and 42 s (14 atoms, 225 k-points, 8 steps) on 16 vCPUs (AMD EPYC).", "r²SCAN single point with band energies (14 atoms, 525 k-points, bands at 333 k-points, spin-polarised): 33 s on 16 vCPUs (AMD EPYC).", "Together these used 45 vCPU-minutes."]}}